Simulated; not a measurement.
{"formula": "Na2(OH)F", "space_group": "P2_1/m", "property": "spin–orbit splittings at the band edges", "method": {"name": "r²SCAN with spin–orbit coupling", "program": "dft", "known_error": "In our tests on 11 semiconductors with no atom heavier than tellurium, r²SCAN's split-off energies were typically 5% under the measured ones (in Carrier and Wei, arXiv:cond-mat/0403409), while its gaps are usually too narrow, and its spin splittings have had only one test against measurement (Sakano et al., arXiv:1205.3005)."}, "notes": ["The bands, and so the gap, were made self-consistent with spin–orbit coupling, with no atom moved.", "The crystal has an inversion, which with time reversal keeps every level twofold, so no band's spins are split.", "The remaining notes are on the crystal's structure and ground state.", "The gap in r²SCAN+rVV10 is typically 20 to 30% too narrow, by our tests."], "structure": {"cell": {"a": 5.568, "b": 3.328, "c": 6.553, "beta": 116.85}, "sites": [["Na", "2e", 0.1997, 0.25, 0.4544], ["Na", "2e", 0.2287, 0.25, 0.9601], ["O", "2e", 0.7417, 0.25, 0.2708], ["H", "2e", 0.5783, 0.25, 0.2862], ["F", "2e", 0.7611, 0.25, 0.7709]], "relaxed_in": "r²SCAN+rVV10", "starting_structure": "a calculated one from the Alexandria database"}, "values": {"r²SCAN_gap_without_the_coupling_eV": 4.46, "r²SCAN_gap_with_the_coupling_eV": 4.46, "valence_top_at": "Γ", "conduction_bottom_at": "Γ", "valence_spin_splitting_meV": 0, "valence_spin_splitting_coefficient_α_eV_Å": 0, "conduction_spin_splitting_meV": 0, "conduction_spin_splitting_coefficient_α_eV_Å": 0}, "ground_state": {"method": "r²SCAN+rVV10", "program": "dft", "energy_above_hull_meV_per_atom": 50, "magnetic_order": "none"}, "notes_on_the_results": {"notes": ["Without the coupling, neither edge is a threefold level that lies clear of the other bands, so no split-off energy is given."]}, "run_times": {"this_property": ["r²SCAN single point, 2 runs (10 atoms): 6 s (96 k-points) and 18 s (360 k-points) on 4 vCPUs (Intel Xeon).", "r²SCAN single point with band energies, 2 runs (10 atoms, 96 k-points): 6 s (bands at 12 k-points) and 13 s (bands at 174 k-points) on 4 vCPUs (Intel Xeon).", "r²SCAN+SOC single point with band energies (10 atoms, 96 k-points, with a search for the band edges over many further k-points): 8 s on 16 vCPUs (Intel Xeon).", "Together these used 5.0 vCPU-minutes."]}}